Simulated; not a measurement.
{"series": "SiHF* → SiH* + F*, on the clean faces of conductors", "what_changes": "the face", "about": "These values are gathered from the members' own records, and the series may have further members that aren't given here. A pair of members is compared in the methods that have both. The methods disagree on it if two put it in opposite orders, each by more than any stated margin, and it's otherwise too close to tell if one is within that margin. Signs are counted likewise. A percentage is null where the mean size is within the margin. Agreement between methods doesn't show that they're right.", "quantities": [{"quantity": "the reaction's energy, in eV", "methods_and_checks": ["Plane-wave PAW DFT. rev-vdW-DF2 made the structures and vibrations, from starts that learned potentials proposed, and r²SCAN+rVV10, optB88-vdW and RPBE are single points on those structures. optB88-vdW is close kin to rev-vdW-DF2, so their agreement shows little, and RPBE has no dispersion, so it binds large fragments too weakly. A star marks what is adsorbed. Each fragment is alone in its cell on a clean face, where a film that grows is crowded and rough. Energies are electronic, with no zero-point energy unless they say so. Against 9 binding energies of H, O and small molecules on Ru, Rh and Ir, derived from measurements, the mean absolute error was 0.33 eV (29% of the mean size) in rev-vdW-DF2, 0.49 (43%) in r²SCAN+rVV10, 0.33 (29%) in optB88-vdW and 0.29 (25%) in RPBE. In rev-vdW-DF2, all of them were too strong. RPBE's error is mostly that of NH₃ and two alkanes, which it binds too weakly or not at all. In rev-vdW-DF2, 7 differences between them of over 0.2 eV (0.61 on average) were 25% off, and 100% had the right sign. So rev-vdW-DF2 missed our pass mark (0.2 eV and 25%, with differences under 50% off and 85% right in sign). Trends between faces are barely tested. No measured case had a halogen, a precursor or a large ligand, or was on Mo or a compound."], "members": [{"member": "C49-TiSi₂(021)", "rev-vdW-DF2": -0.27, "r²SCAN+rVV10": -0.29, "optB88-vdW": -0.19, "RPBE": -0.12}, {"member": "C54-TiSi₂(111)", "rev-vdW-DF2": 0.28, "r²SCAN+rVV10": 0.4, "optB88-vdW": 0.34, "RPBE": 0.29}, {"member": "C54-TiSi₂(131)", "rev-vdW-DF2": -0.67, "r²SCAN+rVV10": -0.56, "optB88-vdW": -0.7, "RPBE": -0.64}, {"member": "CoSi(100)", "rev-vdW-DF2": 0.33, "r²SCAN+rVV10": 0.49, "optB88-vdW": 0.29, "RPBE": 0.31}, {"member": "CoSi₂(110)", "rev-vdW-DF2": -0.22, "r²SCAN+rVV10": -0.39, "optB88-vdW": -0.11, "RPBE": -0.26}, {"member": "CoSi₂(111)", "rev-vdW-DF2": 0.18, "r²SCAN+rVV10": 0.01, "optB88-vdW": 0.29, "RPBE": 0.07}, {"member": "CsCl-type RuSi(110)", "rev-vdW-DF2": 0.76, "r²SCAN+rVV10": 0.8, "optB88-vdW": 0.68, "RPBE": 0.77}, {"member": "HfSi(210)", "rev-vdW-DF2": -0.22, "r²SCAN+rVV10": -0.14, "optB88-vdW": -0.25, "RPBE": -0.28}, {"member": "Ir(100)", "rev-vdW-DF2": 0.2, "r²SCAN+rVV10": -0.01, "optB88-vdW": 0.29, "RPBE": 0.33}, {"member": "Ir(111)", "rev-vdW-DF2": 1.1, "r²SCAN+rVV10": 1.05, "optB88-vdW": 1.14, "RPBE": 1.18}, {"member": "Ir(211)", "rev-vdW-DF2": -0.05, "r²SCAN+rVV10": -0.28, "optB88-vdW": 0.09, "RPBE": 0.09}, {"member": "IrSi(011)", "rev-vdW-DF2": 0.02, "r²SCAN+rVV10": 0.02, "optB88-vdW": 0.04, "RPBE": -0.12}, {"member": "MnP-type RhSi(011)", "rev-vdW-DF2": -0.02, "r²SCAN+rVV10": -0.03, "optB88-vdW": -0.01, "RPBE": -0.17}, {"member": "Mo(110)", "rev-vdW-DF2": 0.14, "r²SCAN+rVV10": 0.07, "optB88-vdW": 0.07, "RPBE": 0.28}, {"member": "Mo(111)", "rev-vdW-DF2": -0.33, "r²SCAN+rVV10": -0.3, "optB88-vdW": -0.35, "RPBE": -0.48}, {"member": "Mo(321)", "rev-vdW-DF2": -0.52, "r²SCAN+rVV10": -0.61, "optB88-vdW": -0.52, "RPBE": -0.44}, {"member": "Mo₃Si(110)", "rev-vdW-DF2": 0.15, "r²SCAN+rVV10": 0.19, "optB88-vdW": 0.12, "RPBE": 0.13}, {"member": "Mo₅Si₃(110)", "rev-vdW-DF2": 0.3, "r²SCAN+rVV10": 0.26, "optB88-vdW": 0.33, "RPBE": 0.32}, {"member": "NbSi₂(10-12)", "note": "SiHF* moves an atom of the slab by 1.15 Å, so it doesn't simply lie on the face as that was cut.", "rev-vdW-DF2": -0.08, "r²SCAN+rVV10": -0.18, "optB88-vdW": -0.02, "RPBE": -0.08}, {"member": "NiSi(010)", "rev-vdW-DF2": -0.18, "r²SCAN+rVV10": -0.16, "optB88-vdW": -0.19, "RPBE": -0.16}, {"member": "NiSi(111)", "rev-vdW-DF2": -0.88, "r²SCAN+rVV10": -1.13, "optB88-vdW": -0.79, "RPBE": -0.83}, {"member": "NiSi₂(111)", "rev-vdW-DF2": -0.25, "r²SCAN+rVV10": -0.34, "optB88-vdW": -0.23, "RPBE": -0.23}, {"member": "Pt(111)", "rev-vdW-DF2": 1.59, "r²SCAN+rVV10": 1.51, "optB88-vdW": 1.66, "RPBE": 1.69}, {"member": "PtSi(011)", "rev-vdW-DF2": -0.38, "r²SCAN+rVV10": -0.51, "optB88-vdW": -0.33, "RPBE": -0.35}, {"member": "Rh(111)", "rev-vdW-DF2": 1.0, "r²SCAN+rVV10": 0.87, "optB88-vdW": 1.04, "RPBE": 1.18}, {"member": "Rh(211)", "rev-vdW-DF2": 0.18, "r²SCAN+rVV10": 0.19, "optB88-vdW": 0.12, "RPBE": 0.13}, {"member": "Ru(0001)", "note": "SiHF* is 0.67 eV higher in rev-vdW-DF2 in the lowest pose found with no bond past the usual limit.", "rev-vdW-DF2": 1.15, "r²SCAN+rVV10": 1.15, "optB88-vdW": 1.09, "RPBE": 1.26}, {"member": "TaSi₂(10-12)", "note": "SiHF* moves an atom of the slab by 1.16 Å, so it doesn't simply lie on the face as that was cut.", "rev-vdW-DF2": 0.04, "r²SCAN+rVV10": 0.04, "optB88-vdW": 0.09, "RPBE": -0.09}, {"member": "Ti₅Si₃(0001)", "note": "SiHF* has no spin in r²SCAN+rVV10, which would make the slab a stronger magnet. Its energy includes rev-vdW-DF2's change with spin less the clean slab's, of -0.01 eV. SiHF* had the program's warning on its electronic state: unconfirmed state. F* has no spin in r²SCAN+rVV10, which would make the slab a stronger magnet. Its energy includes rev-vdW-DF2's change with spin less the clean slab's, of -0.04 eV. F* had the program's warning on its electronic state: changed order, unconfirmed state. SiH* has no spin in r²SCAN+rVV10, which would make the slab a stronger magnet. Its energy includes rev-vdW-DF2's change with spin less the clean slab's, of -0.01 eV. SiH* had the program's warning on its electronic state: unconfirmed state.", "rev-vdW-DF2": -0.95, "r²SCAN+rVV10": -1.0, "optB88-vdW": -0.93, "RPBE": -0.76}, {"member": "W(110)", "rev-vdW-DF2": 0.2, "r²SCAN+rVV10": 0.19, "optB88-vdW": 0.15, "RPBE": 0.33}, {"member": "ZrSi₂(021)", "rev-vdW-DF2": -0.37, "r²SCAN+rVV10": -0.45, "optB88-vdW": -0.33, "RPBE": -0.21}, {"member": "hexagonal MoSi₂(10-11)", "rev-vdW-DF2": -0.17, "r²SCAN+rVV10": -0.22, "optB88-vdW": -0.09, "RPBE": -0.16}, {"member": "tetragonal MoSi₂(110)", "rev-vdW-DF2": 0.29, "r²SCAN+rVV10": 0.33, "optB88-vdW": 0.24, "RPBE": 0.3}, {"member": "tetragonal MoSi₂(112)", "note": "SiH* moves distant atoms of the slab by up to 0.42 Å, so its energy may include a change of the face itself.", "rev-vdW-DF2": -0.34, "r²SCAN+rVV10": -0.4, "optB88-vdW": -0.26, "RPBE": -0.38}, {"member": "tetragonal WSi₂(112)", "note": "SiHF* moves distant atoms of the slab by up to 0.45 Å, so its energy may include a change of the face itself.", "rev-vdW-DF2": -0.34, "r²SCAN+rVV10": -0.42, "optB88-vdW": -0.32, "RPBE": -0.35}, {"member": "δ-Ni₂Si(100)", "rev-vdW-DF2": 0.66, "r²SCAN+rVV10": 0.7, "optB88-vdW": 0.59, "RPBE": 0.59}], "agreement": {"margin": 0.05, "all methods but RPBE": {"on_each_member's_sign": {"agree": 29, "disagree": 1, "too_close_to_tell": 6}, "on_each_pair's_order": {"agree": 539, "disagree": 23, "too_close_to_tell": 68}}, "all methods": {"on_each_member's_sign": {"agree": 29, "disagree": 2, "too_close_to_tell": 5}, "on_each_pair's_order": {"agree": 510, "disagree": 33, "too_close_to_tell": 87}}, "r²SCAN+rVV10 against rev-vdW-DF2": {"on_each_member's_sign": {"agree": 30, "disagree": 0, "too_close_to_tell": 6}, "on_each_pair's_order": {"agree": 560, "disagree": 6, "too_close_to_tell": 64}, "mean_difference": -0.0411, "mean_absolute_difference_as_percent_of_the_mean_size": 19.3, "mean_absolute_difference_in_changes_between_members_as_percent_of_their_mean_size": 17.8}, "optB88-vdW against rev-vdW-DF2": {"on_each_member's_sign": {"agree": 31, "disagree": 0, "too_close_to_tell": 5}, "on_each_pair's_order": {"agree": 562, "disagree": 0, "too_close_to_tell": 68}, "mean_difference": 0.0197, "mean_absolute_difference_as_percent_of_the_mean_size": 12.9, "mean_absolute_difference_in_changes_between_members_as_percent_of_their_mean_size": 11.3}, "RPBE against rev-vdW-DF2": {"on_each_member's_sign": {"agree": 32, "disagree": 0, "too_close_to_tell": 4}, "on_each_pair's_order": {"agree": 544, "disagree": 5, "too_close_to_tell": 81}, "mean_difference": 0.0225, "mean_absolute_difference_as_percent_of_the_mean_size": 18.8, "mean_absolute_difference_in_changes_between_members_as_percent_of_their_mean_size": 18.1}}}, {"quantity": "the barrier, as the rise from the reactants to the highest of them, the top and the products, in eV", "methods_and_checks": ["Plane-wave PAW DFT. rev-vdW-DF2 made the structures and vibrations, from starts that learned potentials proposed, and r²SCAN+rVV10, optB88-vdW and RPBE are single points on those structures. optB88-vdW is close kin to rev-vdW-DF2, so their agreement shows little, and RPBE has no dispersion, so it binds large fragments too weakly. A star marks what is adsorbed. Each fragment is alone in its cell on a clean face, where a film that grows is crowded and rough. Energies are electronic, with no zero-point energy unless they say so. Against 15 barriers of small molecules on Ru, Rh, Ir and NiAl, derived from measurements (three are those of functionals that match molecular beams, one of them RPBE), the mean absolute error was 0.41 eV (46% of the mean size) in rev-vdW-DF2, 0.50 (55%) in r²SCAN+rVV10, 0.35 (39%) in optB88-vdW and 0.16 (18%) in RPBE. On average rev-vdW-DF2 put the 7 from the gas 0.56 eV (77%) too low, the 5 splittings on the surface 0.29 eV (31%) too low and the 3 recombinations 0.28 eV (22%) too high. In rev-vdW-DF2, 29 differences between them of over 0.2 eV (0.87 on average) were 58% off, and 86% had the right sign. So rev-vdW-DF2 missed our pass mark (0.2 eV and 25%, with differences under 50% off and 85% right in sign). RPBE met it. Trends between faces are barely tested. No measured case had a halogen, a precursor or a large ligand, or was on Mo or a silicide."], "members": [{"member": "C49-TiSi₂(021)", "rev-vdW-DF2": 0.57, "r²SCAN+rVV10": 0.72, "optB88-vdW": 0.61, "RPBE": 0.66}, {"member": "C54-TiSi₂(111)", "note": "The top moves an atom of the slab by 1.26 Å, so it doesn't simply lie on the face as that was cut.", "rev-vdW-DF2": 0.77, "r²SCAN+rVV10": 0.93, "optB88-vdW": 0.8, "RPBE": 1.01}, {"member": "C54-TiSi₂(131)", "note": "The saddle's mode hardly changes the reacting F–Si distance, so it's mainly another motion, such as a turn, a slide or an approach to the slab.", "rev-vdW-DF2": 0.19, "r²SCAN+rVV10": 0.2, "optB88-vdW": 0.18, "RPBE": 0.24}, {"member": "CoSi(100)", "rev-vdW-DF2": 0.58, "r²SCAN+rVV10": 0.75, "optB88-vdW": 0.53, "RPBE": 0.62}, {"member": "CoSi₂(110)", "rev-vdW-DF2": 0.65, "r²SCAN+rVV10": 0.71, "optB88-vdW": 0.68, "RPBE": 0.69}, {"member": "CoSi₂(111)", "rev-vdW-DF2": 0.97, "r²SCAN+rVV10": 1.05, "optB88-vdW": 0.97, "RPBE": 1.04}, {"member": "CsCl-type RuSi(110)", "note": "On a rigid slab the saddle has no imaginary mode, so its lowest one is left out of the rates.", "rev-vdW-DF2": 0.76, "r²SCAN+rVV10": 0.8, "optB88-vdW": 0.68, "RPBE": 0.79}, {"member": "HfSi(210)", "rev-vdW-DF2": 0.14, "r²SCAN+rVV10": 0.17, "optB88-vdW": 0.14, "RPBE": 0.11}, {"member": "Ir(100)", "rev-vdW-DF2": 1.38, "r²SCAN+rVV10": 1.36, "optB88-vdW": 1.39, "RPBE": 1.56}, {"member": "Ir(111)", "rev-vdW-DF2": 1.14, "r²SCAN+rVV10": 1.15, "optB88-vdW": 1.18, "RPBE": 1.27}, {"member": "Ir(211)", "rev-vdW-DF2": 1.03, "r²SCAN+rVV10": 1.0, "optB88-vdW": 1.11, "RPBE": 1.21}, {"member": "IrSi(011)", "rev-vdW-DF2": 0.39, "r²SCAN+rVV10": 0.45, "optB88-vdW": 0.38, "RPBE": 0.42}, {"member": "MnP-type RhSi(011)", "rev-vdW-DF2": 0.46, "r²SCAN+rVV10": 0.51, "optB88-vdW": 0.46, "RPBE": 0.51}, {"member": "Mo(110)", "rev-vdW-DF2": 0.92, "r²SCAN+rVV10": 1.02, "optB88-vdW": 0.87, "RPBE": 0.99}, {"member": "Mo(111)", "rev-vdW-DF2": 0.2, "r²SCAN+rVV10": 0.26, "optB88-vdW": 0.2, "RPBE": 0.16}, {"member": "Mo(321)", "rev-vdW-DF2": 0.41, "r²SCAN+rVV10": 0.49, "optB88-vdW": 0.41, "RPBE": 0.51}, {"member": "Mo₃Si(110)", "rev-vdW-DF2": 0.69, "r²SCAN+rVV10": 0.79, "optB88-vdW": 0.66, "RPBE": 0.71}, {"member": "Mo₅Si₃(110)", "rev-vdW-DF2": 0.81, "r²SCAN+rVV10": 0.87, "optB88-vdW": 0.83, "RPBE": 0.95}, {"member": "NbSi₂(10-12)", "note": "SiHF* moves an atom of the slab by 1.15 Å, so it doesn't simply lie on the face as that was cut. The top moves an atom of the slab by 1.02 Å, so it doesn't simply lie on the face as that was cut.", "rev-vdW-DF2": 0.69, "r²SCAN+rVV10": 0.76, "optB88-vdW": 0.67, "RPBE": 0.72}, {"member": "NiSi(010)", "note": "On the lowest proposed path DFT found no saddle, and its start relaxed straight to the products. ", "rev-vdW-DF2": 0.42, "r²SCAN+rVV10": 0.5, "optB88-vdW": 0.4, "RPBE": 0.53}, {"member": "NiSi(111)", "note": "The top moves an atom of the slab by 0.85 Å, so it doesn't simply lie on the face as that was cut.", "rev-vdW-DF2": 0.36, "r²SCAN+rVV10": 0.25, "optB88-vdW": 0.43, "RPBE": 0.54}, {"member": "NiSi₂(111)", "rev-vdW-DF2": 0.65, "r²SCAN+rVV10": 0.61, "optB88-vdW": 0.7, "RPBE": 0.75}, {"member": "Pt(111)", "note": "On a rigid slab the saddle has no imaginary mode, so its lowest one is left out of the rates.", "rev-vdW-DF2": 1.76, "r²SCAN+rVV10": 1.67, "optB88-vdW": 1.81, "RPBE": 1.92}, {"member": "PtSi(011)", "rev-vdW-DF2": 0.6, "r²SCAN+rVV10": 0.6, "optB88-vdW": 0.66, "RPBE": 0.78}, {"member": "Rh(111)", "rev-vdW-DF2": 1.13, "r²SCAN+rVV10": 1.14, "optB88-vdW": 1.15, "RPBE": 1.25}, {"member": "Rh(211)", "rev-vdW-DF2": 1.14, "r²SCAN+rVV10": 1.3, "optB88-vdW": 1.01, "RPBE": 1.16}, {"member": "Ru(0001)", "note": "SiHF* is 0.67 eV higher in rev-vdW-DF2 in the lowest pose found with no bond past the usual limit. ", "rev-vdW-DF2": 1.51, "r²SCAN+rVV10": 1.59, "optB88-vdW": 1.45, "RPBE": 1.58}, {"member": "TaSi₂(10-12)", "note": "SiHF* moves an atom of the slab by 1.16 Å, so it doesn't simply lie on the face as that was cut. The top moves an atom of the slab by 1.04 Å, so it doesn't simply lie on the face as that was cut.", "rev-vdW-DF2": 0.65, "r²SCAN+rVV10": 0.7, "optB88-vdW": 0.64, "RPBE": 0.67}, {"member": "Ti₅Si₃(0001)", "note": "SiHF* has no spin in r²SCAN+rVV10, which would make the slab a stronger magnet. Its energy includes rev-vdW-DF2's change with spin less the clean slab's, of -0.01 eV. SiHF* had the program's warning on its electronic state: unconfirmed state. F* has no spin in r²SCAN+rVV10, which would make the slab a stronger magnet. Its energy includes rev-vdW-DF2's change with spin less the clean slab's, of -0.04 eV. F* had the program's warning on its electronic state: changed order, unconfirmed state. SiH* has no spin in r²SCAN+rVV10, which would make the slab a stronger magnet. Its energy includes rev-vdW-DF2's change with spin less the clean slab's, of -0.01 eV. SiH* had the program's warning on its electronic state: unconfirmed state. The top has no spin in r²SCAN+rVV10, which would make the slab a stronger magnet. Its energy includes rev-vdW-DF2's change with spin less the clean slab's, of -0.02 eV. The top had the program's warning on its electronic state: unconfirmed state. ", "rev-vdW-DF2": 0.18, "r²SCAN+rVV10": 0.24, "optB88-vdW": 0.17, "RPBE": 0.14}, {"member": "W(110)", "rev-vdW-DF2": 0.81, "r²SCAN+rVV10": 0.93, "optB88-vdW": 0.76, "RPBE": 0.9}, {"member": "ZrSi₂(021)", "rev-vdW-DF2": 0.5, "r²SCAN+rVV10": 0.66, "optB88-vdW": 0.54, "RPBE": 0.64}, {"member": "hexagonal MoSi₂(10-11)", "rev-vdW-DF2": 0.34, "r²SCAN+rVV10": 0.38, "optB88-vdW": 0.44, "RPBE": 0.41}, {"member": "tetragonal MoSi₂(110)", "rev-vdW-DF2": 0.82, "r²SCAN+rVV10": 0.9, "optB88-vdW": 0.77, "RPBE": 0.87}, {"member": "tetragonal MoSi₂(112)", "note": "SiH* moves distant atoms of the slab by up to 0.42 Å, so its energy may include a change of the face itself. The top moves distant atoms of the slab by up to 0.5 Å, so its energy may include a change of the face itself.", "rev-vdW-DF2": 0.52, "r²SCAN+rVV10": 0.56, "optB88-vdW": 0.6, "RPBE": 0.59}, {"member": "tetragonal WSi₂(112)", "note": "SiHF* moves distant atoms of the slab by up to 0.45 Å, so its energy may include a change of the face itself. The top moves distant atoms of the slab by up to 0.47 Å, so its energy may include a change of the face itself.", "rev-vdW-DF2": 0.58, "r²SCAN+rVV10": 0.59, "optB88-vdW": 0.67, "RPBE": 0.67}, {"member": "δ-Ni₂Si(100)", "r²SCAN+rVV10": 1.45, "optB88-vdW": 1.32, "RPBE": 1.42}]}]}